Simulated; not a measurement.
{"material": "Pt on AlAs(110)", "family": "semiconductors under one contact", "design": {"semiconductor": "AlAs", "face": "(110)", "contact": "Pt"}, "name": "Pt on AlAs(110)", "semiconductor": "AlAs", "semiconductor_face": "(110)", "contact": "Pt", "contact_structure": "fcc", "contact_space_group": "Fm-3m", "spin": "none, so any magnetic order is left out", "terminating_element": null, "segregated_element": null, "method": "Periodic cells of alternating semiconductor and contact, each with two interfaces and its own orientation of the contact, which takes the strain. The learned potential PET-MAD chose each cell's endings and arrangement. Our DFT code then relaxed all but the semiconductor's middle in r²SCAN (PAW, 480 eV). A barrier joins r²SCAN's Fermi level to the bulk's HSE06 band edges through the electrostatic potential in that middle, with spin–orbit coupling in the valence edge. It and the interface energy are means of the cell's two interfaces. The interface energy is against the bulk semiconductor and the strained contact, whose strain energy is the learned potential's, at the chemical potentials given, which are in the middle of any range that is left free, and against the pure element for any added atoms. That with no reservoir has each cell at the potentials that favour it least, of those that the two crystals allow. A relaxation has settled once its forces are under 0.12 eV/Å and the next step promises under 0.03 eV, or once they are under 0.35 eV/Å and two steps have gained under 0.03 eV.", "check_against_measurements": {"summary": "The calculated electron barriers were compared with 84 published values, for cleanly laid metals and a few silicides on 16 semiconductors, and their difference between two semiconductors under one contact was 0.42 eV off (root mean square), or 0.38 eV without two partly finished cases. Diamond, SiC, GaN and ZnO were then set aside, as their barriers had been 0.6 to 1.2 eV off in separate checks of changing the contact, and on the other eleven it was 0.30 eV off, against 0.58 eV for predicting none, with barriers that were 0.16 eV too low on average, and nearly 0.4 eV on ZnS, ZnTe and CdTe. The difference between two contacts on one III–V crystal was worse than predicting none, and so was that between two nitrides or other such compounds on Si or Ge. On Ge, counting a later comparison, six of the seven contacts that were calculated under 0.35 eV measure 0.49 to 0.60. The ordered alloys, InAs, GaSb, AlSb, AlP, BP, BAs, BeTe, CdSe, the polar faces of CdS, compound contacts on any of these but Si and Ge, hole barriers, interface energies and the effect of changing the face are unchecked.", "properties": {"electron barrier": {"bar": "missed, with an error in a change of 0.42 eV, against a bar of 0.40 and 1.50 for predicting no change, once two partly finished cases are counted", "least_change_taken_as_resolved": "0.45 eV"}}, "failed": {"a barrier's change between two contacts on one III–V crystal": "an error in a change of 0.22 eV, against a bar of 0.40 and 0.17 for predicting no change", "a barrier's change between two nitrides or other such compounds on Si or Ge": "an error in a change of 0.36 eV, against a bar of 0.40 and 0.26 for predicting no change"}}, "notes": ["arsenic's chemical potential is against its layers as r²SCAN relaxed them, which lie much further apart than in grey arsenic", "every interface is clean and at 0 K; the search lets the outer 3 to 4 Å of each crystal mix, which for a reactive metal can take up most or all of the contact, as that may be only 11 Å thick", "the search is short and can miss the lowest arrangement, and the barriers have no image lowering or band bending", "the k-mesh is shifted to leave out the zone's centre, so states at a band's very edge aren't sampled; a negative barrier means that the Fermi level lies in the band, and its size is rough", "VASP supplied the band edges' small steps from the k-mesh to the true extrema, and the spin–orbit shift"], "caution": "Some of these results are doubtful; see the notes after them.", "electron_barrier_eV": 1.04, "hole_barrier_eV": 0.95, "hse06_band_gap_eV": 1.99, "interface_energy_J_per_m2": -1.78, "interface_energy_with_no_reservoir_J_per_m2": -1.38, "values_are": "means over the cells", "cells_without_a_result": 0, "barrier_standard_error_eV": 0.08, "barrier_standard_error_is": "from the 0.14 eV by which such a contact's cells usually scatter", "chemical_potentials_against_the_elements_eV": {"Al": -0.63, "As": -0.63, "Pt": 0.0}, "cells": [{"contact_face": "(110)", "contact_strains_percent": [1.9, 1.9], "area_angstrom2": 68.4, "formula": "Al44As40Pt62", "electron_barrier_eV": 1.08, "hole_barrier_eV": 0.91, "interface_energy_J_per_m2": -1.61, "depth_of_the_deepest_atom_whose_bonding_differs_from_the_bulks_angstrom": 4.3, "k_mesh": [4, 4, 1], "largest_force_eV_per_angstrom": 0.117, "relaxation_settled": true, "thickest_mixed_layer_angstrom": 5.2, "contact_atoms": 62, "contact_atoms_over_3.6_angstrom_from_the_semiconductors": 17, "structure_from_the_learned_potential": {"lattice_angstrom": [[4.014, 5.676, 0.0], [-8.028, 5.676, 0.0], [2.638, 1.377, 40.709]], "species": ["Pt", "Pt", "Pt", "Pt", "Pt", "Pt", "Al", "Al", "Al", "Al", "Pt", "Pt", "Pt", "As", "Pt", "Al", "Pt", "Pt", "Pt", "Pt", "As", "Al", "As", "Pt", "Pt", "Pt", "Pt", "Pt", "Al", "As", "As", "Al", "Al", "Al", "As", "As", "As", "Al", "As", "Al", "As", "Al", "As", "Al", "As", "Al", "As", "Al", "As", "Al", "As", "Al", "As", "Al", "As", "Al", "As", "Al", "As", "Al", "As", "Al", "As", "Al", "As", "Al", "As", "Al", "As", "Al", "As", "Al", "As", "Al", "As", "Al", "As", "Al", "As", "As", "As", "As", "Al", "Al", "Al", "Al", "Al", "Al", "As", "As", "As", "As", "As", "Pt", "As", "Pt", "Pt", "Pt", "Al", "Al", "Al", "Al", "Pt", "Pt", "As", "Pt", "Pt", "Pt", "Pt", "Al", "Pt", "Pt", "Pt", "Al", "Al", "As", "Pt", "Pt", "Pt", "Pt", "Pt", "Pt", "Pt", "Pt", "Pt", "Pt", "Pt", "Pt", "Pt", "Pt", "Pt", "Pt", "Pt", "Pt", "Pt", "Pt", "Pt", "Pt", "Pt", "Pt", "Pt", "Pt", "Pt", "Pt", "Pt", "Pt"], "cartesian_positions_angstrom": [[-4.862, 9.134, -16.093], [-3.318, 5.412, -16.006], [-2.154, 10.024, -15.868], [-0.588, 6.17, -15.651], [2.058, 7.083, -15.502], [0.55, 2.575, -15.674], [-2.58, 7.64, -14.968], [-1.53, 4.013, -14.803], [1.414, 4.747, -14.64], [4.237, 5.872, -14.74], [0.003, 8.762, -14.739], [-5.314, 6.74, -14.619], [-4.068, 9.074, -13.562], [-4.151, 4.997, -13.283], [-1.073, 7.042, -12.973], [1.371, 7.953, -12.786], [-0.06, 3.132, -12.965], [2.726, 5.89, -12.713], [-2.093, 4.711, -11.973], [-6.574, 5.376, -12.316], [2.086, 2.158, -12.506], [0.482, 5.256, -11.85], [-2.653, 8.612, -11.701], [-0.349, 9.096, -11.134], [1.773, 7.11, -10.34], [-5.973, 7.097, -10.16], [-2.029, 6.971, -10.114], [-0.22, 3.36, -10.226], [-0.102, 0.245, -10.244], [-4.044, 5.567, -9.838], [-0.044, 5.812, -9.353], [-2.066, 2.637, -8.22], [-2.092, 8.431, -8.149], [-5.85, 8.4, -8.14], [-3.995, 10.043, -8.165], [0.053, 3.928, -7.732], [-4.02, 4.127, -7.863], [-4.014, 5.676, -6.021], [-2.007, 7.095, -6.021], [-8.028, 5.676, -6.021], [-6.021, 7.095, -6.021], [0.0, 5.676, -6.021], [-2.007, 1.419, -6.021], [-2.007, 8.514, -4.014], [-4.014, 4.257, -4.014], [-6.021, 8.514, -4.014], [-4.014, 9.934, -4.014], [-2.007, 2.838, -4.014], [0.0, 4.257, -4.014], [-4.014, 5.676, -2.007], [-2.007, 7.095, -2.007], [0.0, 0.0, -2.007], [-6.021, 7.095, -2.007], [0.0, 5.676, -2.007], [-2.007, 1.419, -2.007], [-2.007, 8.514, 0.0], [-4.014, 4.257, 0.0], [-6.021, 8.514, 0.0], [-4.014, 9.934, 0.0], [-2.007, 2.838, 0.0], [0.0, 4.257, 0.0], [-4.014, 5.676, 2.007], [-2.007, 7.095, 2.007], [-8.028, 5.676, 2.007], [-6.021, 7.095, 2.007], [0.0, 5.676, 2.007], [-2.007, 1.419, 2.007], [-2.007, 8.514, 4.014], [-4.014, 4.257, 4.014], [2.007, 2.838, 4.014], [-4.014, 9.934, 4.014], [-2.007, 2.838, 4.014], [0.0, 4.257, 4.014], [-4.014, 5.676, 6.021], [-2.007, 7.095, 6.021], [-8.028, 5.676, 6.021], [-6.021, 7.095, 6.021], [0.0, 5.676, 6.021], [-2.007, 1.419, 6.021], [-3.999, 4.2, 7.987], [-4.013, 9.929, 7.97], [-0.025, 4.273, 8.106], [-2.006, 8.498, 8.035], [-6.042, 8.575, 7.975], [-2.002, 2.768, 8.141], [-3.94, 5.682, 9.896], [-4.095, 11.606, 9.766], [0.077, 5.717, 10.141], [-1.958, 7.098, 10.058], [-5.963, 7.102, 9.936], [1.976, 7.26, 10.347], [-3.976, 9.845, 11.455], [-4.022, 4.413, 12.042], [-1.988, 8.461, 12.126], [-0.056, 4.473, 12.514], [-7.529, 6.365, 12.495], [-6.063, 8.602, 11.895], [-3.25, 2.314, 12.958], [-4.145, 7.634, 13.013], [-1.305, 6.567, 13.734], [-1.063, 1.607, 14.134], [-6.086, 4.808, 13.702], [0.911, 5.732, 14.612], [-3.715, 5.655, 14.211], [2.079, 3.691, 14.174], [-1.456, 3.981, 14.607], [-2.639, 8.296, 14.953], [-8.215, 5.075, 15.063], [-6.494, 7.228, 15.005], [-3.956, 3.167, 15.247], [-2.104, 1.914, 16.443], [-5.632, 4.875, 16.222], [-0.922, 6.709, 16.392], [-3.366, 5.948, 16.722], [0.23, 2.928, 16.624], [-4.813, 9.591, 17.093], [1.133, 5.178, 17.559], [-1.525, 4.348, 17.714], [-2.796, 8.251, 17.739], [-4.094, 3.382, 17.826], [-5.515, 7.277, 17.604], [-8.078, 6.238, 17.784], [-4.72, 9.601, 19.451], [-0.756, 6.665, 19.168], [0.58, 2.975, 19.18], [-6.059, 4.922, 19.158], [-3.46, 5.836, 19.208], [-2.112, 1.97, 19.214], [-5.442, 7.233, 20.613], [-1.42, 4.368, 20.56], [-8.098, 6.334, 20.594], [-2.732, 8.137, 20.581], [-4.088, 3.436, 20.558], [1.259, 5.32, 20.58], [-6.155, 4.849, 21.909], [-2.063, 2.016, 22.016], [-4.802, 9.568, 22.153], [-3.453, 5.799, 22.019], [-0.721, 6.744, 21.917], [0.606, 2.966, 22.06], [-2.785, 8.12, 23.319], [1.252, 5.294, 23.418], [-5.481, 7.214, 23.46], [-4.091, 3.43, 23.302], [-1.4, 4.354, 23.286], [-8.16, 6.314, 23.388]]}, "structure_relaxed_in_r2scan": {"lattice_angstrom": [[4.014, 5.676, 0.0], [-8.028, 5.676, 0.0], [2.625, 1.395, 40.686]], "species": ["Pt", "Pt", "Pt", "Pt", "Pt", "Pt", "Al", "Al", "Al", "Al", "Pt", "Pt", "Pt", "As", "Pt", "Al", "Pt", "Pt", "Pt", "Pt", "As", "Al", "As", "Pt", "Pt", "Pt", "Pt", "Pt", "Al", "As", "As", "Al", "Al", "Al", "As", "As", "As", "Al", "As", "Al", "As", "Al", "As", "Al", "As", "Al", "As", "Al", "As", "Al", "As", "Al", "As", "Al", "As", "Al", "As", "Al", "As", "Al", "As", "Al", "As", "Al", "As", "Al", "As", "Al", "As", "Al", "As", "Al", "As", "Al", "As", "Al", "As", "Al", "As", "As", "As", "As", "Al", "Al", "Al", "Al", "Al", "Al", "As", "As", "As", "As", "As", "Pt", "As", "Pt", "Pt", "Pt", "Al", "Al", "Al", "Al", "Pt", "Pt", "As", "Pt", "Pt", "Pt", "Pt", "Al", "Pt", "Pt", "Pt", "Al", "Al", "As", "Pt", "Pt", "Pt", "Pt", "Pt", "Pt", "Pt", "Pt", "Pt", "Pt", "Pt", "Pt", "Pt", "Pt", "Pt", "Pt", "Pt", "Pt", "Pt", "Pt", "Pt", "Pt", "Pt", "Pt", "Pt", "Pt", "Pt", "Pt", "Pt", "Pt"], "cartesian_positions_angstrom": [[-4.807, 9.119, -16.049], [-3.28, 5.403, -15.994], [-2.117, 10.019, -15.909], [-0.567, 6.174, -15.652], [2.084, 7.104, -15.572], [0.594, 2.514, -15.676], [-2.625, 7.658, -14.94], [-1.515, 3.979, -14.823], [1.422, 4.746, -14.682], [4.236, 5.792, -14.75], [0.002, 8.75, -14.755], [-5.315, 6.705, -14.606], [-4.129, 9.045, -13.48], [-4.127, 4.973, -13.296], [-1.063, 7.041, -12.982], [1.376, 7.951, -12.783], [-0.058, 3.121, -13.009], [2.712, 5.889, -12.73], [-2.073, 4.689, -11.96], [-6.636, 5.353, -12.291], [2.025, 2.096, -12.468], [0.466, 5.263, -11.934], [-2.65, 8.582, -11.688], [-0.359, 9.122, -11.143], [1.725, 7.074, -10.335], [-5.956, 7.059, -10.108], [-2.054, 6.953, -10.092], [-0.203, 3.265, -10.287], [-0.12, 0.279, -10.242], [-4.054, 5.543, -9.83], [-0.087, 5.736, -9.429], [-2.05, 2.63, -8.235], [-2.1, 8.438, -8.144], [-5.858, 8.412, -8.125], [-4.002, 10.054, -8.179], [0.044, 3.949, -7.744], [-4.018, 4.111, -7.864], [-4.014, 5.676, -6.021], [-2.007, 7.095, -6.021], [-8.028, 5.676, -6.021], [-6.021, 7.095, -6.021], [0.0, 5.676, -6.021], [-2.007, 1.419, -6.021], [-2.007, 8.514, -4.014], [-4.014, 4.257, -4.014], [-6.021, 8.514, -4.014], [-4.014, 9.934, -4.014], [-2.007, 2.838, -4.014], [0.0, 4.257, -4.014], [-4.014, 5.676, -2.007], [-2.007, 7.095, -2.007], [0.0, 0.0, -2.007], [-6.021, 7.095, -2.007], [0.0, 5.676, -2.007], [-2.007, 1.419, -2.007], [-2.007, 8.514, 0.0], [-4.014, 4.257, 0.0], [-6.021, 8.514, 0.0], [-4.014, 9.934, 0.0], [-2.007, 2.838, 0.0], [0.0, 4.257, 0.0], [-4.014, 5.676, 2.007], [-2.007, 7.095, 2.007], [-8.028, 5.676, 2.007], [-6.021, 7.095, 2.007], [0.0, 5.676, 2.007], [-2.007, 1.419, 2.007], [-2.007, 8.514, 4.014], [-4.014, 4.257, 4.014], [2.007, 2.838, 4.014], [-4.014, 9.934, 4.014], [-2.007, 2.838, 4.014], [0.0, 4.257, 4.014], [-4.014, 5.676, 6.021], [-2.007, 7.095, 6.021], [-8.028, 5.676, 6.021], [-6.021, 7.095, 6.021], [0.0, 5.676, 6.021], [-2.007, 1.419, 6.021], [-4.002, 4.203, 7.98], [-4.018, 9.92, 7.96], [-0.032, 4.269, 8.11], [-2.004, 8.5, 8.033], [-6.047, 8.567, 7.979], [-2.016, 2.769, 8.132], [-3.955, 5.67, 9.899], [-4.124, 11.58, 9.763], [0.054, 5.731, 10.139], [-1.984, 7.081, 10.022], [-5.993, 7.052, 9.906], [1.955, 7.25, 10.321], [-3.978, 9.87, 11.487], [-3.984, 4.448, 12.078], [-1.931, 8.529, 12.061], [-0.113, 4.501, 12.557], [-7.475, 6.341, 12.556], [-6.025, 8.535, 11.859], [-3.201, 2.351, 12.993], [-4.055, 7.674, 12.981], [-1.258, 6.626, 13.71], [-1.04, 1.608, 14.209], [-6.026, 4.782, 13.749], [0.957, 5.727, 14.648], [-3.701, 5.706, 14.218], [1.977, 3.603, 14.138], [-1.468, 4.011, 14.692], [-2.632, 8.294, 14.971], [-8.26, 4.955, 14.92], [-6.57, 7.193, 15.108], [-3.952, 3.182, 15.26], [-2.135, 1.922, 16.491], [-5.638, 4.891, 16.247], [-0.92, 6.704, 16.372], [-3.352, 5.962, 16.728], [0.211, 2.954, 16.67], [-4.779, 9.625, 17.035], [1.14, 5.157, 17.6], [-1.546, 4.356, 17.734], [-2.791, 8.272, 17.749], [-4.102, 3.385, 17.834], [-5.451, 7.29, 17.67], [-8.035, 6.254, 17.724], [-4.783, 9.611, 19.401], [-0.768, 6.692, 19.159], [0.547, 2.946, 19.214], [-6.057, 4.928, 19.161], [-3.444, 5.828, 19.221], [-2.114, 1.949, 19.23], [-5.44, 7.237, 20.611], [-1.436, 4.374, 20.546], [-8.101, 6.293, 20.589], [-2.753, 8.167, 20.57], [-4.093, 3.424, 20.567], [1.245, 5.331, 20.591], [-6.138, 4.849, 21.918], [-2.054, 2.018, 21.998], [-4.794, 9.579, 22.11], [-3.456, 5.796, 21.99], [-0.728, 6.745, 21.925], [0.604, 2.962, 22.038], [-2.777, 8.131, 23.299], [1.285, 5.308, 23.403], [-5.48, 7.21, 23.423], [-4.066, 3.422, 23.302], [-1.381, 4.369, 23.267], [-8.148, 6.301, 23.395]]}}, {"contact_face": "(110)", "contact_strains_percent": [1.9, 1.9], "area_angstrom2": 45.6, "formula": "Al28As23Pt40", "electron_barrier_eV": 0.96, "hole_barrier_eV": 1.03, "interface_energy_J_per_m2": -1.65, "rough_electron_barriers_at_the_semiconductors_upper_and_lower_faces_from_the_field_in_its_middle_eV": [0.91, 1.01], "depth_of_the_deepest_atom_whose_bonding_differs_from_the_bulks_angstrom": 4.2, "k_mesh": [4, 4, 1], "largest_force_eV_per_angstrom": 0.081, "relaxation_settled": true, "thickest_mixed_layer_angstrom": 4.3, "contact_atoms": 40, "contact_atoms_over_3.6_angstrom_from_the_semiconductors": 13, "structure_from_the_learned_potential": {"lattice_angstrom": [[4.014, 5.676, 0.0], [-4.014, 5.676, 0.0], [1.811, 0.322, 37.478]], "species": ["Pt", "Pt", "Pt", "Pt", "Al", "Al", "Pt", "Pt", "As", "Pt", "Pt", "Al", "Al", "Pt", "Pt", "Pt", "Pt", "As", "As", "Al", "Al", "As", "As", "Al", "As", "Al", "As", "Al", "As", "Al", "As", "Al", "As", "Al", "As", "Al", "As", "Al", "As", "Al", "As", "Al", "As", "Al", "As", "Al", "As", "Al", "As", "Al", "As", "As", "As", "Al", "Al", "As", "As", "Pt", "Pt", "Al", "Al", "Pt", "Pt", "Pt", "Al", "Al", "Al", "Pt", "Pt", "Pt", "Al", "Pt", "Pt", "Pt", "Pt", "Pt", "Pt", "Pt", "Pt", "Pt", "Pt", "Pt", "Pt", "Pt", "Pt", "Pt", "Pt", "Pt", "Pt", "Pt", "Pt"], "cartesian_positions_angstrom": [[0.529, 5.372, -15.037], [0.458, 2.487, -14.865], [-3.394, 5.318, -14.96], [0.735, 8.218, -14.908], [2.509, 6.561, -13.99], [-1.258, 4.059, -13.775], [-1.398, 9.628, -13.692], [-1.806, 6.667, -13.251], [0.154, 7.896, -12.557], [0.648, 5.415, -12.299], [-0.249, 1.99, -12.148], [0.345, 10.902, -12.32], [1.667, 3.411, -11.463], [-1.614, 4.226, -11.248], [1.848, 7.258, -10.244], [-0.11, 9.185, -10.433], [-2.098, 6.984, -10.22], [-0.013, 5.742, -9.846], [3.794, 5.939, -9.668], [2.011, 8.42, -8.157], [-2.03, 8.309, -8.207], [0.038, 4.15, -7.949], [-0.051, 9.76, -7.843], [0.0, 0.0, -6.021], [-2.007, 7.095, -6.021], [0.0, 5.676, -6.021], [2.007, 7.095, -6.021], [2.007, 2.838, -4.014], [0.0, 9.934, -4.014], [2.007, 8.514, -4.014], [0.0, 4.257, -4.014], [0.0, 0.0, -2.007], [-2.007, 7.095, -2.007], [0.0, 5.676, -2.007], [2.007, 7.095, -2.007], [-2.007, 8.514, 0.0], [0.0, 9.934, 0.0], [-2.007, 2.838, 0.0], [0.0, 4.257, 0.0], [0.0, 0.0, 2.007], [-2.007, 7.095, 2.007], [0.0, 5.676, 2.007], [2.007, 7.095, 2.007], [2.007, 2.838, 4.014], [0.0, 9.934, 4.014], [-2.007, 2.838, 4.014], [0.0, 4.257, 4.014], [0.0, 0.0, 6.021], [-2.007, 7.095, 6.021], [0.0, 5.676, 6.021], [2.007, 7.095, 6.021], [-0.068, 9.742, 7.847], [-0.004, 4.204, 7.949], [1.96, 8.386, 8.144], [-2.072, 8.303, 8.217], [-0.13, 5.737, 9.924], [0.354, 10.771, 10.016], [-2.193, 7.077, 10.27], [1.243, 7.73, 10.488], [-0.322, 2.555, 10.628], [2.456, 5.818, 11.449], [-1.612, 4.45, 11.488], [-1.465, 8.942, 12.1], [0.363, 1.447, 12.77], [0.371, 7.206, 12.966], [0.31, 4.151, 13.033], [0.476, 10.199, 13.127], [2.265, 5.578, 13.897], [-1.764, 2.89, 13.959], [-1.456, 5.814, 14.001], [-1.687, 8.409, 14.558], [0.403, 4.248, 15.493], [0.401, 7.136, 15.535], [0.326, 9.946, 15.544], [0.331, 1.403, 15.506], [2.365, 5.67, 16.927], [-1.642, 2.858, 16.866], [-1.628, 5.712, 16.896], [-1.641, 8.536, 17.013], [0.377, 7.101, 18.359], [0.398, 9.945, 18.335], [0.338, 1.436, 18.255], [0.342, 4.268, 18.297], [-1.61, 8.515, 19.792], [2.371, 5.682, 19.698], [-1.649, 2.841, 19.721], [-1.624, 5.687, 19.683], [0.394, 4.258, 21.075], [0.364, 7.113, 21.182], [0.388, 9.931, 21.059], [0.387, 1.429, 21.019]]}, "structure_relaxed_in_r2scan": {"lattice_angstrom": [[4.014, 5.676, 0.0], [-4.014, 5.676, 0.0], [1.808, 0.343, 37.479]], "species": ["Pt", "Pt", "Pt", "Pt", "Al", "Al", "Pt", "Pt", "As", "Pt", "Pt", "Al", "Al", "Pt", "Pt", "Pt", "Pt", "As", "As", "Al", "Al", "As", "As", "Al", "As", "Al", "As", "Al", "As", "Al", "As", "Al", "As", "Al", "As", "Al", "As", "Al", "As", "Al", "As", "Al", "As", "Al", "As", "Al", "As", "Al", "As", "Al", "As", "As", "As", "Al", "Al", "As", "As", "Pt", "Pt", "Al", "Al", "Pt", "Pt", "Pt", "Al", "Al", "Al", "Pt", "Pt", "Pt", "Al", "Pt", "Pt", "Pt", "Pt", "Pt", "Pt", "Pt", "Pt", "Pt", "Pt", "Pt", "Pt", "Pt", "Pt", "Pt", "Pt", "Pt", "Pt", "Pt", "Pt"], "cartesian_positions_angstrom": [[0.53, 5.352, -15.073], [0.432, 2.469, -14.892], [-3.409, 5.312, -14.997], [0.69, 8.186, -14.954], [2.491, 6.565, -13.997], [-1.273, 4.03, -13.802], [-1.414, 9.61, -13.754], [-1.819, 6.689, -13.296], [0.192, 7.862, -12.544], [0.669, 5.386, -12.348], [-0.318, 1.948, -12.113], [0.32, 10.892, -12.384], [1.661, 3.338, -11.54], [-1.645, 4.268, -11.314], [1.807, 7.253, -10.207], [-0.117, 9.206, -10.471], [-2.044, 7.024, -10.168], [-0.01, 5.686, -9.865], [3.82, 5.987, -9.776], [2.007, 8.427, -8.13], [-2.001, 8.342, -8.166], [0.05, 4.142, -7.935], [-0.034, 9.786, -7.866], [0.0, 0.0, -6.021], [-2.007, 7.095, -6.021], [0.0, 5.676, -6.021], [2.007, 7.095, -6.021], [2.007, 2.838, -4.014], [0.0, 9.934, -4.014], [2.007, 8.514, -4.014], [0.0, 4.257, -4.014], [0.0, 0.0, -2.007], [-2.007, 7.095, -2.007], [0.0, 5.676, -2.007], [2.007, 7.095, -2.007], [-2.007, 8.514, 0.0], [0.0, 9.934, 0.0], [-2.007, 2.838, 0.0], [0.0, 4.257, 0.0], [0.0, 0.0, 2.007], [-2.007, 7.095, 2.007], [0.0, 5.676, 2.007], [2.007, 7.095, 2.007], [2.007, 2.838, 4.014], [0.0, 9.934, 4.014], [-2.007, 2.838, 4.014], [0.0, 4.257, 4.014], [0.0, 0.0, 6.021], [-2.007, 7.095, 6.021], [0.0, 5.676, 6.021], [2.007, 7.095, 6.021], [-0.038, 9.719, 7.848], [0.013, 4.206, 7.932], [1.987, 8.368, 8.169], [-2.067, 8.304, 8.222], [-0.193, 5.775, 9.864], [0.31, 10.73, 10.026], [-2.278, 7.053, 10.26], [1.239, 7.667, 10.508], [-0.358, 2.561, 10.674], [2.46, 5.781, 11.494], [-1.622, 4.487, 11.466], [-1.488, 8.926, 12.062], [0.343, 1.411, 12.774], [0.381, 7.182, 12.971], [0.304, 4.141, 13.032], [0.475, 10.154, 13.095], [2.267, 5.56, 13.941], [-1.756, 2.886, 13.987], [-1.476, 5.8, 14.025], [-1.687, 8.42, 14.524], [0.386, 4.226, 15.506], [0.399, 7.129, 15.539], [0.321, 9.949, 15.527], [0.351, 1.417, 15.51], [2.376, 5.668, 16.909], [-1.63, 2.855, 16.888], [-1.617, 5.707, 16.896], [-1.636, 8.52, 16.987], [0.395, 7.122, 18.333], [0.423, 9.953, 18.292], [0.349, 1.424, 18.276], [0.355, 4.256, 18.296], [-1.617, 8.532, 19.745], [2.37, 5.681, 19.678], [-1.64, 2.838, 19.715], [-1.601, 5.696, 19.688], [0.386, 4.269, 21.082], [0.355, 7.121, 21.159], [0.373, 9.917, 21.02], [0.392, 1.419, 21.018]]}}, {"contact_face": "(111)", "contact_strains_percent": [-0.7, -6.9], "area_angstrom2": 68.4, "formula": "Al40As35Pt63", "electron_barrier_eV": 1.08, "hole_barrier_eV": 0.91, "interface_energy_J_per_m2": -2.08, "rough_electron_barriers_at_the_semiconductors_upper_and_lower_faces_from_the_field_in_its_middle_eV": [1.0, 1.16], "depth_of_the_deepest_atom_whose_bonding_differs_from_the_bulks_angstrom": 6.0, "k_mesh": [4, 4, 1], "largest_force_eV_per_angstrom": 0.099, "relaxation_settled": true, "thickest_mixed_layer_angstrom": 7.7, "contact_atoms": 63, "contact_atoms_over_3.6_angstrom_from_the_semiconductors": 8, "structure_from_the_learned_potential": {"lattice_angstrom": [[4.014, 5.676, 0.0], [-8.028, 5.676, 0.0], [0.513, 2.87, 37.897]], "species": ["Al", "Pt", "Pt", "Pt", "Pt", "Pt", "Pt", "Pt", "Pt", "Al", "Al", "As", "Al", "Al", "Pt", "Pt", "Pt", "Pt", "Pt", "Al", "Pt", "Pt", "Pt", "Pt", "Pt", "As", "As", "Pt", "As", "Al", "Al", "Al", "As", "As", "As", "Al", "As", "Al", "As", "Al", "As", "Al", "As", "Al", "As", "Al", "As", "Al", "As", "Al", "As", "Al", "As", "Al", "As", "Al", "As", "Al", "As", "Al", "As", "Al", "As", "Al", "As", "Al", "As", "Al", "As", "Al", "As", "Al", "As", "Al", "As", "Al", "As", "As", "As", "Al", "As", "Al", "Pt", "Al", "As", "As", "Pt", "Pt", "As", "Pt", "Pt", "Pt", "Al", "Pt", "Pt", "Pt", "Pt", "Al", "Pt", "Al", "Pt", "Al", "Pt", "Pt", "Pt", "Al", "Pt", "As", "Pt", "Pt", "Pt", "Pt", "Pt", "Pt", "Al", "Al", "Pt", "Pt", "Pt", "Pt", "Pt", "Pt", "Pt", "Pt", "Pt", "Pt", "Pt", "Pt", "Pt", "Pt", "Pt", "Pt", "Pt", "Pt", "Pt", "Pt", "Pt", "Pt"], "cartesian_positions_angstrom": [[-1.694, 8.315, -15.3], [-4.378, 8.101, -15.01], [0.068, 6.522, -14.969], [-3.132, 3.471, -15.075], [-5.362, 5.064, -14.965], [0.567, 1.231, -14.645], [2.29, 4.89, -14.925], [-0.367, 3.849, -14.394], [-2.682, 6.072, -14.634], [-3.458, 10.068, -13.94], [2.197, 7.426, -13.912], [1.805, 2.895, -13.438], [-1.036, 5.809, -12.843], [-3.798, 4.812, -12.85], [0.074, 8.017, -12.609], [-3.806, 7.54, -12.387], [3.163, 5.757, -12.414], [-6.049, 5.722, -12.334], [0.832, 4.375, -11.748], [-2.926, 9.468, -11.036], [-1.836, 4.461, -10.98], [1.566, 7.613, -10.324], [-4.467, 4.068, -10.459], [-6.003, 7.822, -10.44], [-1.752, 7.252, -10.445], [-0.189, 1.194, -10.346], [0.082, 5.664, -9.812], [3.066, 4.622, -9.952], [-4.04, 6.448, -10.09], [-1.92, 8.328, -8.191], [-2.064, 2.788, -8.102], [-5.963, 8.477, -8.091], [-4.044, 4.164, -7.934], [0.003, 4.161, -7.872], [-3.898, 9.751, -7.852], [-4.014, 5.676, -6.021], [-2.007, 7.095, -6.021], [-8.028, 5.676, -6.021], [-6.021, 7.095, -6.021], [0.0, 5.676, -6.021], [-2.007, 1.419, -6.021], [-2.007, 8.514, -4.014], [-4.014, 4.257, -4.014], [-6.021, 8.514, -4.014], [-4.014, 9.934, -4.014], [-2.007, 2.838, -4.014], [0.0, 4.257, -4.014], [-4.014, 5.676, -2.007], [-2.007, 7.095, -2.007], [0.0, 0.0, -2.007], [-6.021, 7.095, -2.007], [0.0, 5.676, -2.007], [-2.007, 1.419, -2.007], [-2.007, 8.514, 0.0], [-4.014, 4.257, 0.0], [-6.021, 8.514, 0.0], [-4.014, 9.934, 0.0], [-2.007, 2.838, 0.0], [0.0, 4.257, 0.0], [-4.014, 5.676, 2.007], [-2.007, 7.095, 2.007], [-8.028, 5.676, 2.007], [-6.021, 7.095, 2.007], [0.0, 5.676, 2.007], [-2.007, 1.419, 2.007], [-2.007, 8.514, 4.014], [-4.014, 4.257, 4.014], [2.007, 2.838, 4.014], [-4.014, 9.934, 4.014], [-2.007, 2.838, 4.014], [0.0, 4.257, 4.014], [-4.014, 5.676, 6.021], [-2.007, 7.095, 6.021], [-8.028, 5.676, 6.021], [-6.021, 7.095, 6.021], [0.0, 5.676, 6.021], [-2.007, 1.419, 6.021], [0.047, 4.143, 7.888], [-4.217, 4.185, 8.041], [-2.076, 2.948, 7.944], [-3.892, 9.99, 8.013], [-2.153, 8.272, 8.19], [-5.21, 6.563, 8.382], [-5.87, 8.891, 8.857], [-0.337, 5.711, 9.718], [1.752, 6.981, 9.892], [-3.134, 3.684, 10.229], [3.436, 5.203, 10.199], [-6.681, 6.809, 10.375], [-2.246, 7.004, 10.214], [-4.557, 5.83, 11.008], [1.454, 3.436, 11.27], [-1.404, 9.064, 11.33], [-3.983, 8.477, 11.643], [-1.038, 4.662, 11.759], [1.997, 6.45, 12.204], [-6.906, 5.302, 12.434], [-0.365, 2.509, 12.836], [-3.158, 3.248, 12.952], [-0.398, 6.601, 13.376], [-2.887, 6.037, 13.22], [-4.462, 9.549, 13.84], [0.892, 4.508, 13.779], [-1.968, 8.532, 13.701], [-5.999, 7.556, 13.688], [-5.002, 5.245, 14.161], [3.572, 6.326, 14.59], [-2.372, 2.064, 15.03], [-3.873, 7.362, 15.512], [-2.794, 10.199, 15.802], [-4.246, 3.428, 15.717], [-0.468, 3.289, 15.811], [0.176, 6.024, 15.929], [2.312, 3.976, 15.969], [-2.33, 5.299, 15.602], [-6.445, 7.076, 16.124], [-7.292, 5.78, 18.162], [-4.0, 8.878, 18.019], [-4.696, 6.307, 17.964], [-1.102, 2.153, 18.172], [2.182, 5.289, 18.324], [1.46, 2.709, 18.28], [-2.897, 4.222, 17.914], [0.33, 7.319, 18.386], [-0.358, 4.713, 18.236], [-1.446, 9.379, 18.145], [-2.131, 6.819, 17.626], [3.412, 6.438, 20.54], [2.692, 3.856, 20.744], [-6.053, 6.939, 20.61], [-2.426, 2.803, 20.547], [0.867, 5.885, 20.966], [0.115, 3.319, 20.791], [-4.196, 4.855, 20.382], [-0.954, 7.928, 20.941], [-1.648, 5.387, 20.47], [-2.746, 9.992, 20.574], [-3.469, 7.448, 20.363]]}, "structure_relaxed_in_r2scan": {"lattice_angstrom": [[4.014, 5.676, 0.0], [-8.028, 5.676, 0.0], [0.481, 2.871, 37.81]], "species": ["Al", "Pt", "Pt", "Pt", "Pt", "Pt", "Pt", "Pt", "Pt", "Al", "Al", "As", "Al", "Al", "Pt", "Pt", "Pt", "Pt", "Pt", "Al", "Pt", "Pt", "Pt", "Pt", "Pt", "As", "As", "Pt", "As", "Al", "Al", "Al", "As", "As", "As", "Al", "As", "Al", "As", "Al", "As", "Al", "As", "Al", "As", "Al", "As", "Al", "As", "Al", "As", "Al", "As", "Al", "As", "Al", "As", "Al", "As", "Al", "As", "Al", "As", "Al", "As", "Al", "As", "Al", "As", "Al", "As", "Al", "As", "Al", "As", "Al", "As", "As", "As", "Al", "As", "Al", "Pt", "Al", "As", "As", "Pt", "Pt", "As", "Pt", "Pt", "Pt", "Al", "Pt", "Pt", "Pt", "Pt", "Al", "Pt", "Al", "Pt", "Al", "Pt", "Pt", "Pt", "Al", "Pt", "As", "Pt", "Pt", "Pt", "Pt", "Pt", "Pt", "Al", "Al", "Pt", "Pt", "Pt", "Pt", "Pt", "Pt", "Pt", "Pt", "Pt", "Pt", "Pt", "Pt", "Pt", "Pt", "Pt", "Pt", "Pt", "Pt", "Pt", "Pt", "Pt", "Pt"], "cartesian_positions_angstrom": [[-1.696, 8.352, -15.305], [-4.356, 8.142, -15.0], [0.043, 6.56, -14.963], [-3.119, 3.494, -15.015], [-5.327, 5.111, -14.992], [0.58, 1.296, -14.673], [2.228, 4.856, -14.919], [-0.362, 3.893, -14.37], [-2.691, 6.116, -14.589], [-3.465, 10.163, -14.05], [2.221, 7.406, -13.986], [1.87, 2.818, -13.327], [-1.037, 5.824, -12.81], [-3.784, 4.781, -12.82], [0.129, 7.996, -12.58], [-3.904, 7.463, -12.347], [3.124, 5.742, -12.444], [-6.087, 5.649, -12.336], [0.812, 4.364, -11.762], [-2.938, 9.402, -11.087], [-1.859, 4.494, -10.95], [1.617, 7.659, -10.299], [-4.48, 4.081, -10.422], [-6.004, 7.774, -10.459], [-1.758, 7.231, -10.46], [-0.181, 1.172, -10.372], [0.141, 5.682, -9.827], [3.088, 4.606, -9.982], [-4.037, 6.441, -9.956], [-1.955, 8.319, -8.198], [-2.024, 2.798, -8.072], [-5.957, 8.458, -8.102], [-4.054, 4.102, -7.899], [0.024, 4.163, -7.875], [-3.915, 9.76, -7.852], [-4.014, 5.676, -6.021], [-2.007, 7.095, -6.021], [-8.028, 5.676, -6.021], [-6.021, 7.095, -6.021], [0.0, 5.676, -6.021], [-2.007, 1.419, -6.021], [-2.007, 8.514, -4.014], [-4.014, 4.257, -4.014], [-6.021, 8.514, -4.014], [-4.014, 9.934, -4.014], [-2.007, 2.838, -4.014], [0.0, 4.257, -4.014], [-4.014, 5.676, -2.007], [-2.007, 7.095, -2.007], [0.0, 0.0, -2.007], [-6.021, 7.095, -2.007], [0.0, 5.676, -2.007], [-2.007, 1.419, -2.007], [-2.007, 8.514, 0.0], [-4.014, 4.257, 0.0], [-6.021, 8.514, 0.0], [-4.014, 9.934, 0.0], [-2.007, 2.838, 0.0], [0.0, 4.257, 0.0], [-4.014, 5.676, 2.007], [-2.007, 7.095, 2.007], [-8.028, 5.676, 2.007], [-6.021, 7.095, 2.007], [0.0, 5.676, 2.007], [-2.007, 1.419, 2.007], [-2.007, 8.514, 4.014], [-4.014, 4.257, 4.014], [2.007, 2.838, 4.014], [-4.014, 9.934, 4.014], [-2.007, 2.838, 4.014], [0.0, 4.257, 4.014], [-4.014, 5.676, 6.021], [-2.007, 7.095, 6.021], [-8.028, 5.676, 6.021], [-6.021, 7.095, 6.021], [0.0, 5.676, 6.021], [-2.007, 1.419, 6.021], [0.037, 4.179, 7.919], [-4.202, 4.181, 8.05], [-2.065, 2.939, 7.962], [-3.89, 9.989, 7.992], [-2.145, 8.285, 8.175], [-5.146, 6.568, 8.398], [-5.864, 8.903, 8.813], [-0.304, 5.745, 9.781], [1.798, 7.02, 9.913], [-3.153, 3.715, 10.26], [3.433, 5.179, 10.184], [-6.68, 6.813, 10.37], [-2.301, 6.963, 10.155], [-4.595, 5.822, 11.086], [1.437, 3.451, 11.22], [-1.431, 9.002, 11.294], [-4.011, 8.448, 11.629], [-1.064, 4.662, 11.783], [2.001, 6.407, 12.21], [-6.939, 5.239, 12.426], [-0.356, 2.477, 12.794], [-3.167, 3.214, 12.966], [-0.384, 6.564, 13.426], [-2.875, 5.995, 13.266], [-4.434, 9.491, 13.862], [0.913, 4.463, 13.78], [-1.978, 8.489, 13.657], [-5.962, 7.521, 13.616], [-5.007, 5.206, 14.155], [3.586, 6.308, 14.554], [-2.356, 2.064, 15.038], [-3.904, 7.324, 15.526], [-2.806, 10.153, 15.772], [-4.265, 3.385, 15.692], [-0.428, 3.249, 15.803], [0.243, 5.985, 15.923], [2.328, 3.963, 15.974], [-2.313, 5.22, 15.6], [-6.426, 7.02, 16.072], [-7.324, 5.726, 18.108], [-4.053, 8.837, 18.014], [-4.721, 6.268, 17.958], [-1.156, 2.119, 18.122], [2.141, 5.25, 18.322], [1.403, 2.665, 18.218], [-2.952, 4.182, 17.885], [0.277, 7.287, 18.382], [-0.413, 4.674, 18.204], [-1.494, 9.323, 18.095], [-2.162, 6.757, 17.568], [3.397, 6.441, 20.476], [2.65, 3.866, 20.657], [-6.068, 6.944, 20.538], [-2.459, 2.814, 20.481], [0.855, 5.884, 20.912], [0.074, 3.314, 20.721], [-4.246, 4.846, 20.325], [-0.981, 7.917, 20.972], [-1.673, 5.391, 20.444], [-2.784, 9.977, 20.534], [-3.48, 7.426, 20.333]]}}], "notes_on_the_results": {"notes": ["in all of its cells the two crystals have mixed, so the interface isn't abrupt: the barrier there is that of the mixed layer found, and not of the contact's own crystal and face, and the interface energy includes the heat of that reaction, as far as this thin cell and short search let it go", "the search could add or remove atoms at the chemical potentials given, as if from a reservoir, and the interface energy includes what that gained; had the two crystals been their only source, with pure elements left over, the same cells would give −1.38 J/m², or less if those elements reacted in turn"]}, "run_times": ["structure search with the learned potential PET-MAD, 7 runs (91 to 188 atoms): 402 to 962 s each on 16 vCPUs (AMD EPYC, Intel Xeon).", "r²SCAN relaxation in our DFT code, 3 runs (91 to 146 atoms): 62 to 283 s each on 16 vCPUs (AMD EPYC, Intel Xeon).", "r²SCAN single point in our DFT code (146 atoms): 1,648 s on 16 vCPUs (Intel Xeon).", "r²SCAN single point in our DFT code, 2 runs (91 to 138 atoms): 84 to 720 s each on 16 vCPUs (AMD EPYC, Intel Xeon)."]}